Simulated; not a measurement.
{"formula": "Rb2AuBi", "space_group": "Cmcm", "property": "lattice thermal conductivity", "of": {"temperature_K": 300}, "method": {"name": "the phonons' Boltzmann equation with three-phonon, four-phonon and isotope scattering, and wave-like tunnelling between branches, on forces from r²SCAN+rVV10", "program": "The DFT code, phono3py 4.13 and FourPhonon 1.3, with our own scripts for the force constants", "known_error": "In our tests near 300 K, some in PBEsol, crystals that were too anharmonic for this method or had imaginary modes came out at 0.3 to 4 times the measured value."}, "notes": ["The crystal is taken as perfectly ordered, and any mixing of its elements on one kind of site, as in a solid solution, would usually lower the conductivity, and greatly if their masses differ widely.", "Wavevectors q are in the reciprocal axes of the conventional cell.", "The vibrations are calculated without spin–orbit coupling, which can shift them with such heavy atoms."], "caution": "Some of these results are doubtful; see the notes after them.", "values": {"conductivity_W_per_m_K": null}, "structure": {"cell": {"a": 11.088, "b": 7.94, "c": 6.935}, "sites": [["Rb", "8g", 0.1674, 0.3164, 0.25], ["Au", "4a", 0, 0, 0], ["Bi", "4c", 0, 0.7327, 0.25]], "relaxed_in": "r²SCAN+rVV10", "starting_structure": "a calculated one, made by putting other elements into a structure from the Materials Project or the Crystallography Open Database and relaxing it with the learned potential PET-OMat"}, "ground_state": {"method": "r²SCAN+rVV10", "program": "dft", "energy_above_hull_meV_per_atom": 0, "magnetic_order": "none"}, "notes_on_the_results": {"notes": ["The conductivity isn't settled, since in displacements as large as thermal motion's at 300 K the cubic forces are 31.3% of the harmonic ones, and we trust force constants of the lattice at rest only up to 30%. Its phonons' widths are on average 7.6% of their frequencies. The fitted force constants give no imaginary phonon.", "The solution itself came to 0.39 W/(m K), as a mean over directions. That and the figures below may be far off, and count as no values. In our tests, crystals that were too anharmonic mostly came out at 0.4 to 0.9 times their measured conductivities, but CuI at 4 times. The force constants were fitted to the forces in 140 randomly displaced supercells, with Born charges found by perturbation theory with r²SCAN.", "By direction, the solution came to 0.44 W/(m K) along a, 0.35 along b and 0.37 along c.", "The heat capacity is 1.07 MJ/(m³ K). In displacements as large as classical thermal motion's, the cubic forces are 31% of the harmonic ones. The strongest bonds set that figure, which says little of a loosely held atom. Over all the modes, most of which carry little heat, the phonons' widths are on average 7.6% of their frequencies. Four-phonon collisions make 22% of the scattering of those that carry the heat.", "Half of the heat is carried by phonons below 15 cm⁻¹, and nine tenths below 68, in a spectrum that reaches 155 and whose widest gap runs from 110 to 135. Half is carried by free paths of over 12 nm, in modes that hold 0.86% of the heat capacity. Half is carried by phonons that are faster than 1.0 km/s, and half by those that live longer than 11 ps. These medians follow whichever modes still carry the heat, so more scattering can raise them.", "By frequency, in steps of 10 cm⁻¹ from zero, the shares of the heat are 24, 42, 10, 4, 4, 3, 4, 3 and 2%, with 4% above 90. By branch, counted from the lowest at each wavevector, the first 6 carry 25, 31, 19, 1, 2 and 2%, and the other 18 together 20%.", "These are the 8 modes with the largest shares of the heat on this mesh of 1,386 wavevectors, each with its number of equivalent wavevectors, its frequency, speed and lifetime, and their joint share: branch 2 at q = (1/7, 1/9, 1/11), ×8, 10 cm⁻¹, 1.6 km/s, 35 ps, 3.1%; branch 2 at q = (0, 1/9, 0), ×2, 6 cm⁻¹, 1.3 km/s, 140 ps, 2.8%; branch 2 at q = (0, 0, 1/11), ×2, 6 cm⁻¹, 1.4 km/s, 140 ps, 2.8%; branch 3 at q = (1/7, 0, 0), ×2, 10 cm⁻¹, 2.2 km/s, 47 ps, 2.5%; branch 1 at q = (1/7, 0, 1/11), ×4, 7 cm⁻¹, 1.3 km/s, 62 ps, 1.9%; branch 3 at q = (1/7, 1/9, 1/11), ×8, 15 cm⁻¹, 2.0 km/s, 14 ps, 1.9%; branch 1 at q = (1/7, 1/9, 0), ×4, 7 cm⁻¹, 1.2 km/s, 68 ps, 1.9%; branch 3 at q = (1/7, 1/9, 0), ×4, 12 cm⁻¹, 1.9 km/s, 27 ps, 1.9%. The modes nearest Γ also stand for the longer waves that the mesh misses, so their shares, and those of the lowest frequencies, depend on the mesh. The four-phonon rates are sampled at random, so the lifetime and share of a mode that is scattered mostly that way can be far off.", "It would be 28% higher without four-phonon scattering, the same with one isotope of each element, and the same by relaxation times. Tunnelling between modes gives 19% of it, or 0.07 W/(m K), which is left out of the shares of the heat above. Our own correction for the longest sound waves, which phono3py's mesh samples poorly, gives 10% of the conductivity. In grains of 100 nm, whose walls scatter every phonon, it is 0.32 W/(m K), or 82% as much. That includes 0.07 W/(m K) of tunnelling, which was calculated again with the walls' scattering added to the modes' widths. Of the heat in those grains, tunnelling aside, half is carried below 18 cm⁻¹ and nine tenths below 74, and the lowest three branches carry 69%. With tunnelling, the conductivity within such a grain is 0.37 W/(m K) along a, 0.28 along b and 0.31 along c. Tunnelling isn't calculated again for the mean values without four-phonon scattering and with one isotope of each element, but is held at 0.07 W/(m K).", "By the fitted force constants, the lowest optical mode at Γ is 27 cm⁻¹, with 66% of its kinetic energy on Au, 21% on Bi and 13% on Rb; and the lowest mode of the waves that double the cell, at q = (1/2, 1/2, 1/2), is 15 cm⁻¹, with 50% of its kinetic energy on Bi, 38% on Au and 12% on Rb. Under 40 cm⁻¹ the fit can be off by tens of cm⁻¹, and can hide a weak instability. A mode can be low because its atoms are heavy, so these shares needn't show which atom is held most loosely.", "At 300 K its phonons are strongly damped. Heat then also shifts their frequencies, which is left out, and can change the value by a third or more.", "A separate calculation of its harmonic spectrum, by frozen waves, found no imaginary mode at its own wavevectors.", "The remaining notes are on the crystal's structure and ground state.", "Spin–orbit coupling narrows the gap in r²SCAN+rVV10 little, if at all. In our tests on such compounds of Pb, Bi or Po, that gap was typically 20 to 30% narrower than HSE06's, which may itself be too wide."]}, "run_times": {"this_property": ["Drawing of randomly displaced supercells: 1 s on 4 vCPUs (AMD EPYC).", "r²SCAN+rVV10 single point, 122 runs: from 5 s (24 atoms, 9 k-points) to 45 s (40 atoms, 18 k-points) on 16 vCPUs, summing to 25 min.", "r²SCAN+rVV10 single point, 22 runs: from 11 s (24 atoms, 6 k-points) to 16 s (32 atoms, 4 k-points) on 4 vCPUs (AMD EPYC), summing to 5.0 min.", "r²SCAN DFPT permittivity and Born charges with their ground state (8 atoms, 72 k-points, 6×6×6 k-mesh for the density and further k-points of its own for the field's response): 91 s on 16 vCPUs (Intel Xeon).", "phono3py and FourPhonon, phonon Boltzmann transport with three-phonon scattering and randomly sampled four-phonon processes, after a fit of force constants to given forces (8 atoms, 1,386 three-phonon q-points): 4.1 min on 16 vCPUs (Intel Xeon).", "Together these used 8.5 vCPU-hours."]}}